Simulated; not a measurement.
{"formula": "Pd8AgAs2", "space_group": "Cm", "property": "relaxed structure and formation energy", "method": {"name": "r²SCAN", "program": "dft", "known_error": "On alloys and other crystals with few anions or none in our tests, it missed measured formation enthalpies by 0.05 eV per atom and volumes by 1.5% on average. Its competing phases and elements may have used any of our builds. Put on one zero, their energies agreed within 0.13 meV per atom in nine of ten, but about one magnetic run in fifty ended in another state."}, "notes": ["DFT took every step of the relaxation. No distortion of lower symmetry was looked for, except any that an order of spins or orbitals brings, so the crystal may be unstable against one.", "The hull is built from a list of measured and predicted phases of these elements, in the same method. Most of those were relaxed by a learned potential and then loosely by DFT, which in a few left the potential's cell as it was.", "In our tests the cohesive energies of 22 transition metals missed by 0.4 eV per atom on average, and a compound carries its elements' errors in proportion.", "The states at the Fermi level are averaged over about 0.1 eV.", "A label such as Pd1 counts that element's sites, in the structure's order.", "The formation energy is relative to fcc Pd (ferromagnetic in r²SCAN, unlike the real metal; the moments lower that metal by about 10 meV per Pd atom), fcc Ag and black As (not its usual form).", "Our list of phases has no other structure of this formula, so none was compared."], "caution": "Some of these results are doubtful; see the notes after them.", "values": {"formation_energy_eV_per_atom": -0.253, "energy_above_hull_meV_per_atom": 38, "cohesive_energy_eV_per_atom": 4.02, "band_gap_eV": 0.0, "states_at_fermi_level_per_eV_per_atom": 0.43, "unenhanced_sommerfeld_coefficient_mJ_per_K2_per_mol_of_atoms": 1.02, "density_g_per_cm3": 10.67, "volume_Å3_per_atom": 15.7, "magnetic_order": "none", "dimensions_of_bonding": 3, "is_polar": true, "nearest_neighbours_Å": {"Pd–As": 2.46, "Pd–Ag": 2.72}, "neighbours": {"Pd1": "2 As at 2.46 Å, 6 Pd at 2.62 to 2.91 Å and 2 Ag at 2.90 and 3.39 Å", "Pd2": "2 As at 2.49 Å, 8 Pd at 2.62 to 2.96 Å and 2 Ag at 2.75 and 3.15 Å", "Pd3": "1 As at 2.47 Å, 8 Pd at 2.72 to 2.99 Å and 2 Ag at 2.85 and 2.88 Å [1 more As at 3.30 Å]", "Pd4": "3 As (1 at 2.46, 1 at 2.53 and 1 at 2.99 Å), 8 Pd at 2.75 to 3.01 Å and 1 Ag at 2.88 Å", "Pd5": "3 As (1 at 2.49, 1 at 2.53 and 1 at 3.17 Å), 1 Ag at 2.72 Å and 8 Pd at 2.75 to 3.01 Å", "Ag": "12 Pd at 2.72 to 3.39 Å", "As": "9 Pd (7 at 2.46 to 2.53 and 2 at 2.99 to 3.17 Å)"}, "lowest_mixture_of_other_formulas": [{"formula": "Pd5AgAs", "space_group": "P4/mmm", "share_of_atoms": 0.636, "formation_energy_eV_per_atom": -0.247, "structure_is_by_analogy": true}, {"formula": "Pd3As", "space_group": "I-4", "share_of_atoms": 0.364, "formation_energy_eV_per_atom": -0.368, "structure_is_from": "the Materials Project"}], "energy_above_that_mixture_meV_per_atom": 38, "lower_form_from_a_second_start": {"space_group": "P-1", "cell": {"a": 4.862, "b": 5.613, "c": 7.161, "alpha": 109.47, "beta": 103, "gamma": 100.52}, "sites": [["Pd", "2i", 0.1427, 0.8887, 0.3586], ["Pd", "2i", 0.2006, 0.4188, 0.3864], ["Pd", "2i", 0.2476, 0.5787, 0.9588], ["Pd", "2i", 0.3935, 0.9052, 0.7666], ["Ag", "1a", 0, 0, 0], ["As", "2i", 0.4053, 0.3015, 0.6842]]}}, "structure": {"cell": {"a": 6.735, "b": 12.779, "c": 4.859, "beta": 124.32}, "sites": [["Pd", "2a", 0, 0, 0], ["Pd", "2a", 0.2077, 0, 0.6774], ["Pd", "4b", 0.0968, 0.3828, 0.7537], ["Pd", "4b", 0.3848, 0.1954, 0.0717], ["Pd", "4b", 0.406, 0.3225, 0.5664], ["Ag", "2a", 0.6436, 0, 0.2868], ["As", "4b", 0.1675, 0.1578, 0.3472]], "relaxed_in": "r²SCAN", "before_relaxation": {"source": "a calculated one from the Alexandria database", "space_group": "P1", "cell": {"a": 4.875, "b": 5.716, "c": 7.308, "alpha": 109.71, "beta": 104.57, "gamma": 100.33}, "sites": [["Pd", "1a", 0, 0, 0], ["Pd", "1a", 0.0073, 0.1327, 0.6382], ["Pd", "1a", 0.2096, 0.4038, 0.4083], ["Pd", "1a", 0.4348, 0.6446, 0.8793], ["Pd", "1a", 0.4818, 0.9272, 0.6493], ["Pd", "1a", 0.6047, 0.1254, 0.2493], ["Pd", "1a", 0.6374, 0.6639, 0.2878], ["Pd", "1a", 0.9796, 0.495, 0.0306], ["Ag", "1a", 0.8343, 0.5699, 0.6397], ["As", "1a", 0.1564, 0.928, 0.3275], ["As", "1a", 0.4441, 0.2572, 0.9582]]}}, "notes_on_the_results": {"notes": ["The crystal's relaxation began in space group P1 with 11 atoms in the primitive cell, and ended within 0.03 Å of the higher symmetry of space group Cm.", "Through their 2 As, Pd1 and Pd2 each share an edge with 1 Pd, and corners with 14 Pd (Pd–As–Pd 61 to 157°). Through its 1 As, Pd3 shares corners with 8 Pd (Pd–As–Pd 61 to 142°). Through their 3 As, Pd4 and Pd5 each share edges with 3 Pd, and corners with 18 Pd (Pd–As–Pd 61 to 166°). That count leaves out Ag.", "Started from a learned potential's guess instead, DFT relaxes the crystal into another form, with space group P-1 and 15.67 Å³ per atom, which is 9 meV per atom lower, and which the energy above the hull doesn't count.", "Neighbours in that form: Pd1 has 3 As (1 at 2.53, 1 at 2.59 and 1 at 2.65 Å), 8 Pd at 2.77 to 3.11 Å and 1 Ag at 2.81 Å. Pd2 has 2 As at 2.49 and 2.50 Å (112° apart), 8 Pd at 2.77 to 3.06 Å and 1 Ag at 2.78 Å. Pd3 has 2 As at 2.44 and 2.52 Å, 7 Pd at 2.67 to 3.02 Å and 2 Ag at 2.80 and 3.39 Å. Pd4 has 1 As at 2.48 Å, 9 Pd at 2.72 to 3.11 Å and 2 Ag at 2.82 and 2.90 Å [1 more As at 3.25 Å]. Ag has 12 Pd (10 at 2.78 to 2.90 and 2 at 3.39 Å). As has 8 Pd at 2.44 to 2.65 Å.", "The other values and the later notes are of the crystal, and not of that form.", "No lower state came from starting with parallel spins."]}, "run_times": {"relaxation_and_ground_state": ["The learned potential PET-MAD, first guess at the structure, which DFT may not use (11 atoms): 16 s on 4 vCPUs (AMD EPYC).", "r²SCAN single point, 2 runs (11 atoms, 60 k-points, spin-polarised): 34 to 37 s each on 4 vCPUs.", "r²SCAN single point, 6 runs (11 atoms, 210 k-points, light settings): from 13 s to 26 s (spin-polarised) on 16 vCPUs (AMD EPYC), summing to 1.9 min.", "r²SCAN relaxation, 6 runs (11 atoms): from 19 s (96 k-points, 5 steps) to 57 s (616 k-points, 3 steps) on 16 vCPUs (AMD EPYC), summing to 4.1 min.", "r²SCAN single point with band energies (11 atoms, 300 k-points, bands at 724 k-points): 63 s on 16 vCPUs (AMD EPYC).", "Together these used 2.0 vCPU-hours."]}}